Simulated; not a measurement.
{"formula": "Y3SnTe2", "space_group": "C2/c", "property": "orbital make-up of the electronic states", "method": {"name": "r²SCAN+rVV10, with Löwdin's projections of the states", "program": "our DFT code", "known_error": "In our tests on 61 crystals, our DFT code and VASP agreed within 0.05 eV on a centre and 1 point on a share nine times in ten, but another choice of orbitals often changes a share by 10 to 60% of itself, and typically moves a centre by 0.1 eV, or by 0.3 for an early metal's d and 0.7 for a metal's p."}, "notes": ["Our DFT code projects the states on free atoms' orbitals, made orthogonal by Löwdin's method, and our own script averages over energy, so counts and shares are approximate.", "A shell's centre is the mean energy of the middle 80% of its filled states, over all its element's atoms, and its marks are the means around their 10% and 90% points. Its count includes its share of the bonds, so a formally empty shell has one too.", "Energies are from the Fermi level, and states are counted down to −17 eV. A shell may have gaps between its marks, so its centre is a mean and needn't be a level. Weight in a distant band can pull a mark far out, and the centre too.", "Densities of states are of both spins, and are converged to about 5%, except beside narrow peaks and in dips. Those at the Fermi level are averaged over about 0.1 eV, so beside a steep edge they take in its tail.", "The rest of the states lies in shells that aren't named, such as most elements' outer s, or in no orbital, as between the atoms. Most metals' empty p shells aren't projected on, so their neighbours' counts and shares take in part of that weight.", "The d shell of Y is wide enough to take in part of the neighbours' states, so its weight in the filled states and at the Fermi level can be too high.", "These states are calculated without spin–orbit coupling, which would split Sn 5p and Te 5p."], "values": {"filled_shells": {"Y 4d": {"electrons_per_atom": 2.1, "centre_eV": -3.09, "lower_mark_eV": null, "upper_mark_eV": -0.7}, "Sn 5s": {"electrons_per_atom": 1.4, "centre_eV": -7.69, "lower_mark_eV": -8.0, "upper_mark_eV": -6.2}, "Sn 5p": {"electrons_per_atom": 3.3, "centre_eV": -1.99, "lower_mark_eV": -3.8, "upper_mark_eV": -1.3}, "Te 5s": {"electrons_per_atom": 1.6, "centre_eV": -12.67, "lower_mark_eV": -13.0, "upper_mark_eV": -12.3}, "Te 5p": {"electrons_per_atom": 4.5, "centre_eV": -4.35, "lower_mark_eV": -5.4, "upper_mark_eV": -3.2}}, "states_at_the_fermi_level_per_eV_per_atom": 0.31, "mean_states_per_eV_per_atom_in_ranges_from_the_fermi_level": {"−1.5 to 0 eV": 0.25, "−0.3 to 0 eV": 0.26, "0 to 0.3 eV": 0.39, "0 to 1.5 eV": 0.66}, "shares_at_the_fermi_level_percent": {"Y 4d": 81, "Sn 5p": 6, "Te 5p": 6, "the rest": 6}, "states_at_the_fermi_level_per_eV_per_atom_of_its_element": {"Y 4d": 0.51, "Sn 5s": 0.003, "Sn 5p": 0.12, "Te 5s": 0.003, "Te 5p": 0.058}}, "structure": {"cell": {"a": 7.577, "b": 13.089, "c": 7.563, "beta": 109.57}, "sites": [["Y", "4c", 0.25, 0.25, 0], ["Y", "8f", 0.2351, 0.0787, 0.4974], ["Sn", "4e", 0, 0.9127, 0.25], ["Te", "4e", 0, 0.2542, 0.25], ["Te", "4e", 0, 0.5823, 0.25]], "relaxed_in": "r²SCAN+rVV10", "starting_structure": "a calculated one from the Alexandria database"}, "ground_state": {"method": "r²SCAN+rVV10", "program": "our DFT code", "energy_above_hull_meV_per_atom": 0, "magnetic_order": "none"}, "notes_on_the_results": {"notes": ["Part of Y 4d lies far down, among the s bands, which pull its lower mark down to −8.1 eV, so that isn't given as a value.", "Within 1.5 eV of the Fermi level the density of states, per eV and atom and averaged over about 0.1 eV, is highest (1.09) at the upper end of that range. Within 1.5 eV of the Fermi level it is lowest (0.11) at −0.90 eV."]}, "run_times": {"this_property": ["Our DFT code, r²SCAN+rVV10 single point with density of states (12 atoms, 180 k-points, 1,089-point k-mesh for the density of states): 62 s on 16 vCPUs (AMD EPYC)."]}}